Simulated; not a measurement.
{"material": "AuGa on 4H-SiC(000-1)", "family": "contacts to silicon carbide", "design": {"semiconductor": "4H-SiC", "face": "(000-1)", "contact": "AuGa"}, "name": "AuGa on 4H-SiC(000-1)", "semiconductor": "4H-SiC", "semiconductor_face": "(000-1)", "contact": "AuGa", "contact_structure": "relaxed from COD 9008926", "contact_space_group": "Pnma", "spin": "none, so any magnetic order is left out", "terminating_element": null, "segregated_element": null, "method": "Periodic cells of alternating semiconductor and contact, each with two interfaces and its own orientation of the contact, which takes the strain. The learned potential PET-MAD chose each cell's endings and arrangement. Our DFT code then relaxed all but the semiconductor's middle in r²SCAN (PAW, 480 eV). A barrier joins r²SCAN's Fermi level to the bulk's HSE06 band edges through the electrostatic potential in that middle, with spin–orbit coupling in the valence edge. It is the named face's, and the interface energy is the mean of that face's and the opposite one's. The interface energy is against the bulk semiconductor and the strained contact, whose strain energy is the learned potential's, at the chemical potentials given, which are in the middle of any range that is left free, and against the pure element for any added atoms. That with no reservoir has each cell at the potentials that favour it least, of those that the two crystals allow. A relaxation has settled once its forces are under 0.12 eV/Å and the next step promises under 0.03 eV, or once they are under 0.35 eV/Å and two steps have gained under 0.03 eV.", "check_against_measurements": {"summary": "This method failed its comparison with measurements on such contacts. Against 8 published barriers of cleanly laid or reacted contacts on bare 6H-SiC, it was 0.39 eV off (root mean square), and 0.18 eV too high on average. Seven more, on oxygen-covered 3C-SiC, were 0.71 eV too low. Over all 15, the difference between two contacts was 0.51 eV off, which is worse than the 0.41 eV of predicting none, and had the right sign in only 12 of 23 pairs that differ by 0.2 eV or more. Most compounds, and interface energies, are unchecked. The calculated gaps are 0.11 to 0.14 eV under the measured ones in Hara's thesis (Kyoto University). So these values are this method's, and aren't known to be a real contact's.", "properties": {}}, "notes": ["on this polar face the barrier is rough, as the potential's slope in the semiconductor's middle is followed in a straight line to the face", "every interface is clean and at 0 K; the search lets the outer 3 to 4 Å of each crystal mix, which for a reactive metal can take up most or all of the contact, as that may be only 11 Å thick", "the search is short and can miss the lowest arrangement, and the barriers have no image lowering or band bending", "the k-mesh is shifted to leave out the zone's centre, so states at a band's very edge aren't sampled; a negative barrier means that the Fermi level lies in the band, and its size is rough", "VASP supplied the band edges' small steps from the k-mesh to the true extrema, and the spin–orbit shift", "the search could add or remove outer atoms, so the element that meets the contact needn't be the one that usually ends this face"], "electron_barrier_eV": 2.19, "hole_barrier_eV": 0.95, "hse06_band_gap_eV": 3.14, "interface_energy_J_per_m2": 1.57, "interface_energy_with_no_reservoir_J_per_m2": 1.71, "values_are": "means over the cells", "cells_without_a_result": 0, "barrier_standard_error_eV": 0.19, "barrier_standard_error_is": "from the 0.27 eV by which such a contact's cells usually scatter", "chemical_potentials_against_the_elements_eV": {"Si": -0.36, "C": -0.36, "Au": -0.22, "Ga": -0.22}, "cells": [{"contact_face": "(100)", "contact_strains_percent": [-1.5, -3.1], "area_angstrom2": 65.5, "formula": "C72Au30Ga36Si72", "electron_barrier_eV": 2.01, "hole_barrier_eV": 1.12, "interface_energy_J_per_m2": 1.47, "rough_electron_barrier_at_the_opposite_face_eV": 1.34, "k_mesh": [4, 4, 1], "largest_force_eV_per_angstrom": 0.112, "relaxation_settled": true, "thickest_mixed_layer_angstrom": 0.0, "contact_atoms": 66, "contact_atoms_over_3.6_angstrom_from_the_semiconductors": 50, "structure_from_the_learned_potential": {"lattice_angstrom": [[6.152, 0.0, 0.0], [0.0, 10.655, 0.0], [-0.227, -1.653, 40.958]], "species": ["Ga", "Ga", "Ga", "Au", "Au", "Au", "Au", "Au", "Au", "Ga", "Ga", "Ga", "Ga", "Ga", "Ga", "Si", "Si", "Si", "Si", "Si", "Si", "Si", "Si", "C", "C", "C", "C", "C", "C", "C", "C", "Si", "Si", "Si", "Si", "Si", "Si", "Si", "Si", "C", "C", "C", "C", "C", "C", "C", "C", "Si", "Si", "Si", "Si", "Si", "Si", "Si", "Si", "C", "C", "C", "C", "C", "C", "C", "C", "Si", "Si", "Si", "Si", "Si", "Si", "Si", "Si", "C", "C", "C", "C", "C", "C", "C", "C", "Si", "Si", "Si", "Si", "Si", "Si", "Si", "Si", "C", "C", "C", "C", "C", "C", "C", "C", "Si", "Si", "Si", "Si", "Si", "Si", "Si", "Si", "C", "C", "C", "C", "C", "C", "C", "C", "Si", "Si", "Si", "Si", "Si", "Si", "Si", "Si", "C", "C", "C", "C", "C", "C", "C", "C", "Si", "Si", "Si", "Si", "Si", "Si", "Si", "Si", "C", "C", "C", "C", "C", "C", "C", "C", "Si", "Si", "Si", "Si", "Si", "Si", "Si", "Si", "C", "C", "C", "C", "C", "C", "C", "C", "Ga", "Ga", "Ga", "Ga", "Ga", "Ga", "Au", "Au", "Au", "Au", "Au", "Au", "Ga", "Ga", "Ga", "Ga", "Ga", "Ga", "Au", "Au", "Au", "Au", "Au", "Au", "Ga", "Ga", "Ga", "Ga", "Ga", "Ga", "Au", "Au", "Au", "Au", "Au", "Au", "Ga", "Ga", "Ga", "Ga", "Ga", "Ga", "Au", "Au", "Au", "Au", "Au", "Au", "Ga", "Ga", "Ga"], "cartesian_positions_angstrom": [[0.848, 1.232, -15.27], [0.821, 4.029, -15.249], [6.099, 7.997, -15.131], [1.902, 6.306, -14.648], [1.95, 9.624, -14.614], [4.49, 0.756, -14.586], [4.465, 4.501, -14.562], [1.408, 2.636, -12.918], [4.747, 8.05, -12.903], [6.016, 5.75, -12.891], [6.117, 10.327, -12.868], [4.845, 2.637, -12.845], [2.149, 7.941, -12.698], [2.764, 4.875, -12.716], [2.838, 0.415, -12.705], [4.603, 8.004, -10.435], [1.536, 2.663, -10.431], [6.148, 5.356, -10.422], [0.013, 10.64, -10.4], [4.626, 2.667, -10.396], [1.56, 7.994, -10.362], [3.065, 5.311, -10.369], [3.07, 0.015, -10.354], [0.009, 3.572, -9.792], [4.6, 6.227, -9.787], [0.002, 8.866, -9.775], [4.63, 0.888, -9.771], [1.524, 0.9, -9.756], [3.076, 3.529, -9.764], [1.535, 6.215, -9.752], [3.09, 8.896, -9.744], [0.004, 3.56, -7.884], [4.611, 6.22, -7.882], [0.0, 8.877, -7.874], [1.533, 0.894, -7.866], [3.076, 3.544, -7.871], [4.622, 0.891, -7.868], [1.536, 6.215, -7.862], [3.082, 8.886, -7.858], [4.614, 4.442, -7.267], [1.536, 9.77, -7.256], [6.147, 7.103, -7.256], [1.54, 4.438, -7.256], [-0.001, 1.787, -7.255], [3.078, 1.771, -7.254], [3.076, 7.106, -7.256], [4.621, 9.771, -7.251], [3.076, 7.105, -5.353], [4.617, 9.77, -5.35], [3.077, 1.776, -5.352], [4.614, 4.442, -5.358], [-0.002, 7.104, -5.353], [1.537, 9.769, -5.353], [-0.0, 1.781, -5.352], [1.538, 4.44, -5.354], [4.612, 6.216, -4.725], [0.001, 8.879, -4.723], [4.615, 0.89, -4.723], [-0.0, 3.555, -4.725], [1.538, 6.216, -4.725], [3.076, 8.881, -4.725], [1.538, 0.89, -4.725], [3.077, 3.553, -4.726], [4.614, 6.215, -2.832], [0.0, 8.879, -2.832], [4.614, 0.888, -2.832], [0.0, 3.552, -2.832], [1.538, 6.215, -2.832], [3.076, 8.879, -2.832], [1.538, 0.888, -2.832], [3.076, 3.552, -2.832], [6.152, 5.327, -2.209], [1.538, 7.991, -2.209], [0.0, 0.0, -2.209], [1.538, 2.664, -2.209], [3.076, 5.327, -2.209], [4.614, 7.991, -2.209], [3.076, 10.655, -2.209], [4.614, 2.664, -2.209], [6.152, 5.327, -0.315], [1.538, 7.991, -0.315], [0.0, 0.0, -0.315], [1.538, 2.664, -0.315], [3.076, 5.327, -0.315], [4.614, 7.991, -0.315], [3.076, 10.655, -0.315], [4.614, 2.664, -0.315], [4.614, 6.215, 0.315], [0.0, 8.879, 0.315], [4.614, 0.888, 0.315], [0.0, 3.552, 0.315], [1.538, 6.215, 0.315], [3.076, 8.879, 0.315], [1.538, 0.888, 0.315], [3.076, 3.552, 0.315], [4.614, 6.215, 2.203], [0.0, 8.879, 2.203], [4.614, 0.888, 2.203], [0.0, 3.552, 2.203], [1.538, 6.215, 2.203], [3.076, 8.879, 2.203], [1.538, 0.888, 2.203], [3.076, 3.552, 2.203], [3.076, 7.103, 2.826], [4.614, 9.767, 2.826], [3.076, 1.776, 2.826], [4.614, 4.44, 2.826], [0.0, 7.103, 2.826], [1.538, 9.767, 2.826], [0.0, 1.776, 2.826], [1.538, 4.44, 2.826], [3.076, 7.1, 4.727], [4.615, 9.766, 4.724], [3.075, 1.778, 4.724], [4.613, 4.44, 4.723], [-0.0, 7.1, 4.728], [1.54, 9.766, 4.723], [-0.001, 1.775, 4.722], [1.538, 4.441, 4.725], [4.612, 6.212, 5.36], [0.002, 8.877, 5.352], [4.612, 0.888, 5.349], [-0.002, 3.552, 5.348], [1.538, 6.214, 5.362], [3.077, 8.876, 5.355], [1.537, 0.887, 5.347], [3.076, 3.555, 5.355], [6.147, 3.552, 7.24], [1.533, 0.882, 7.238], [4.61, 0.886, 7.241], [0.002, 8.878, 7.245], [3.083, 8.871, 7.25], [3.076, 3.557, 7.252], [4.614, 6.209, 7.258], [1.537, 6.209, 7.261], [1.533, 2.662, 7.837], [3.074, 10.648, 7.853], [6.143, -0.002, 7.863], [4.614, 2.661, 7.865], [4.628, 7.985, 7.872], [1.538, 7.989, 7.87], [-0.003, 5.32, 7.882], [3.077, 5.331, 7.895], [1.527, 2.652, 9.723], [3.069, 10.649, 9.753], [4.611, 2.662, 9.769], [6.145, 0.006, 9.774], [1.538, 7.991, 9.77], [4.65, 7.974, 9.78], [6.137, 5.316, 9.797], [3.078, 5.334, 9.827], [1.541, 0.883, 10.316], [3.062, 3.54, 10.336], [3.097, 8.862, 10.326], [4.593, 0.887, 10.368], [0.002, 3.539, 10.376], [1.523, 6.22, 10.382], [0.019, 8.893, 10.396], [4.617, 6.213, 10.42], [2.827, 3.232, 12.264], [3.308, 8.604, 12.25], [4.231, 0.908, 12.338], [1.291, 6.256, 12.353], [0.267, 9.243, 12.388], [0.151, 3.375, 12.388], [1.372, 0.948, 12.516], [4.823, 6.273, 12.652], [4.502, 2.838, 14.096], [4.481, 9.79, 14.094], [1.986, 4.65, 14.153], [1.82, 8.007, 14.143], [0.19, 0.99, 14.748], [5.491, 7.617, 14.937], [5.583, 4.957, 14.935], [2.77, 6.333, 15.95], [2.653, 9.874, 15.908], [2.688, 2.778, 15.953], [5.017, 6.319, 17.189], [5.089, 9.894, 16.898], [5.104, 2.743, 16.928], [1.182, 8.069, 17.063], [1.263, 0.994, 17.089], [1.18, 4.579, 17.058], [3.563, 8.191, 18.239], [3.666, 0.982, 18.202], [3.56, 4.451, 18.246], [0.559, 6.31, 19.139], [0.425, 9.841, 19.032], [0.438, 2.772, 19.052], [4.27, 6.314, 20.217], [4.264, 9.882, 20.255], [4.262, 2.725, 20.251], [1.935, 8.141, 20.303], [1.923, 0.968, 20.185], [1.937, 4.478, 20.307], [5.715, 8.112, 21.436], [5.75, 0.978, 21.433], [5.704, 4.505, 21.427], [2.583, 6.314, 22.242], [2.625, 9.873, 22.299], [2.633, 2.737, 22.297], [4.989, 6.299, 23.389], [5.013, 9.926, 23.476], [5.021, 2.69, 23.478], [1.119, 8.076, 23.493], [1.184, 0.982, 23.505], [1.127, 4.54, 23.469], [3.526, 8.054, 24.497], [3.443, 0.985, 24.713], [3.524, 4.547, 24.508]]}, "structure_relaxed_in_r2scan": {"lattice_angstrom": [[6.152, 0.0, 0.0], [0.0, 10.655, 0.0], [-0.194, -1.646, 40.861]], "species": ["Ga", "Ga", "Ga", "Au", "Au", "Au", "Au", "Au", "Au", "Ga", "Ga", "Ga", "Ga", "Ga", "Ga", "Si", "Si", "Si", "Si", "Si", "Si", "Si", "Si", "C", "C", "C", "C", "C", "C", "C", "C", "Si", "Si", "Si", "Si", "Si", "Si", "Si", "Si", "C", "C", "C", "C", "C", "C", "C", "C", "Si", "Si", "Si", "Si", "Si", "Si", "Si", "Si", "C", "C", "C", "C", "C", "C", "C", "C", "Si", "Si", "Si", "Si", "Si", "Si", "Si", "Si", "C", "C", "C", "C", "C", "C", "C", "C", "Si", "Si", "Si", "Si", "Si", "Si", "Si", "Si", "C", "C", "C", "C", "C", "C", "C", "C", "Si", "Si", "Si", "Si", "Si", "Si", "Si", "Si", "C", "C", "C", "C", "C", "C", "C", "C", "Si", "Si", "Si", "Si", "Si", "Si", "Si", "Si", "C", "C", "C", "C", "C", "C", "C", "C", "Si", "Si", "Si", "Si", "Si", "Si", "Si", "Si", "C", "C", "C", "C", "C", "C", "C", "C", "Si", "Si", "Si", "Si", "Si", "Si", "Si", "Si", "C", "C", "C", "C", "C", "C", "C", "C", "Ga", "Ga", "Ga", "Ga", "Ga", "Ga", "Au", "Au", "Au", "Au", "Au", "Au", "Ga", "Ga", "Ga", "Ga", "Ga", "Ga", "Au", "Au", "Au", "Au", "Au", "Au", "Ga", "Ga", "Ga", "Ga", "Ga", "Ga", "Au", "Au", "Au", "Au", "Au", "Au", "Ga", "Ga", "Ga", "Ga", "Ga", "Ga", "Au", "Au", "Au", "Au", "Au", "Au", "Ga", "Ga", "Ga"], "cartesian_positions_angstrom": [[0.797, 1.214, -15.266], [0.782, 4.004, -15.234], [6.055, 7.989, -15.093], [1.856, 6.285, -14.656], [1.922, 9.603, -14.643], [4.45, 0.759, -14.548], [4.447, 4.504, -14.518], [1.464, 2.6, -12.963], [4.68, 8.062, -12.902], [5.999, 5.73, -12.874], [6.133, 10.382, -12.867], [4.88, 2.633, -12.84], [2.065, 7.934, -12.701], [2.763, 4.946, -12.709], [2.85, 0.259, -12.698], [4.596, 8.008, -10.429], [1.556, 2.663, -10.447], [6.164, 5.353, -10.422], [0.019, 10.65, -10.413], [4.64, 2.67, -10.407], [1.549, 7.993, -10.361], [3.072, 5.325, -10.371], [3.08, 0.011, -10.343], [0.027, 3.568, -9.801], [4.615, 6.232, -9.787], [-0.005, 8.876, -9.782], [4.636, 0.894, -9.771], [1.536, 0.905, -9.762], [3.088, 3.54, -9.776], [1.541, 6.22, -9.742], [3.083, 8.889, -9.739], [0.014, 3.561, -7.891], [4.615, 6.225, -7.883], [-0.0, 8.878, -7.879], [1.536, 0.901, -7.871], [3.082, 3.546, -7.881], [4.626, 0.893, -7.872], [1.54, 6.219, -7.861], [3.084, 8.886, -7.858], [4.621, 4.445, -7.267], [1.537, 9.775, -7.255], [6.152, 7.107, -7.249], [1.547, 4.442, -7.252], [0.003, 1.79, -7.251], [3.083, 1.777, -7.252], [3.08, 7.11, -7.247], [4.623, 9.776, -7.247], [3.078, 7.106, -5.352], [4.619, 9.772, -5.351], [3.079, 1.777, -5.354], [4.617, 4.442, -5.36], [0.0, 7.106, -5.352], [1.537, 9.771, -5.354], [0.002, 1.783, -5.354], [1.542, 4.44, -5.354], [4.615, 6.216, -4.725], [0.002, 8.88, -4.723], [4.616, 0.891, -4.723], [0.003, 3.555, -4.726], [1.54, 6.216, -4.725], [3.078, 8.883, -4.726], [1.539, 0.891, -4.725], [3.08, 3.552, -4.727], [4.614, 6.215, -2.832], [0.0, 8.879, -2.832], [4.614, 0.888, -2.832], [0.0, 3.552, -2.832], [1.538, 6.215, -2.832], [3.076, 8.879, -2.832], [1.538, 0.888, -2.832], [3.076, 3.552, -2.832], [6.152, 5.327, -2.209], [1.538, 7.991, -2.209], [0.0, 0.0, -2.209], [1.538, 2.664, -2.209], [3.076, 5.327, -2.209], [4.614, 7.991, -2.209], [3.076, 10.655, -2.209], [4.614, 2.664, -2.209], [6.152, 5.327, -0.315], [1.538, 7.991, -0.315], [0.0, 0.0, -0.315], [1.538, 2.664, -0.315], [3.076, 5.327, -0.315], [4.614, 7.991, -0.315], [3.076, 10.655, -0.315], [4.614, 2.664, -0.315], [4.614, 6.215, 0.315], [0.0, 8.879, 0.315], [4.614, 0.888, 0.315], [0.0, 3.552, 0.315], [1.538, 6.215, 0.315], [3.076, 8.879, 0.315], [1.538, 0.888, 0.315], [3.076, 3.552, 0.315], [4.614, 6.215, 2.203], [0.0, 8.879, 2.203], [4.614, 0.888, 2.203], [0.0, 3.552, 2.203], [1.538, 6.215, 2.203], [3.076, 8.879, 2.203], [1.538, 0.888, 2.203], [3.076, 3.552, 2.203], [3.076, 7.103, 2.826], [4.614, 9.767, 2.826], [3.076, 1.776, 2.826], [4.614, 4.44, 2.826], [0.0, 7.103, 2.826], [1.538, 9.767, 2.826], [0.0, 1.776, 2.826], [1.538, 4.44, 2.826], [3.077, 7.098, 4.73], [4.616, 9.765, 4.726], [3.077, 1.777, 4.726], [4.615, 4.439, 4.726], [0.002, 7.101, 4.73], [1.542, 9.764, 4.725], [0.001, 1.777, 4.725], [1.54, 4.44, 4.727], [4.616, 6.21, 5.36], [0.004, 8.878, 5.355], [4.616, 0.886, 5.352], [0.002, 3.553, 5.354], [1.538, 6.211, 5.366], [3.08, 8.872, 5.358], [1.539, 0.885, 5.348], [3.078, 3.553, 5.359], [6.153, 3.55, 7.246], [1.539, 0.881, 7.239], [4.617, 0.885, 7.244], [0.007, 8.877, 7.249], [3.086, 8.872, 7.252], [3.079, 3.557, 7.255], [4.62, 6.209, 7.259], [1.539, 6.21, 7.267], [1.538, 2.656, 7.852], [3.079, 10.649, 7.86], [6.154, -0.002, 7.87], [4.618, 2.66, 7.866], [4.63, 7.982, 7.875], [1.542, 7.988, 7.874], [-0.001, 5.316, 7.893], [3.082, 5.332, 7.897], [1.535, 2.652, 9.745], [3.078, 10.647, 9.758], [4.623, 2.664, 9.765], [6.162, 0.004, 9.778], [1.542, 7.993, 9.773], [4.65, 7.978, 9.781], [6.145, 5.315, 9.813], [3.085, 5.341, 9.82], [1.556, 0.886, 10.354], [3.074, 3.546, 10.337], [3.101, 8.866, 10.338], [4.609, 0.889, 10.359], [0.008, 3.533, 10.403], [1.53, 6.222, 10.391], [0.019, 8.896, 10.4], [4.625, 6.219, 10.439], [2.902, 3.357, 12.259], [3.316, 8.606, 12.253], [4.298, 0.915, 12.304], [1.356, 6.277, 12.36], [0.21, 9.204, 12.388], [0.145, 3.345, 12.413], [1.416, 0.944, 12.57], [4.825, 6.318, 12.67], [4.453, 2.768, 14.108], [4.455, 9.839, 14.095], [1.9, 4.577, 14.134], [1.797, 8.081, 14.117], [0.171, 0.999, 14.785], [5.48, 7.644, 14.927], [5.529, 4.933, 14.911], [2.702, 6.316, 15.868], [2.626, 9.869, 15.909], [2.65, 2.766, 15.963], [4.912, 6.307, 17.134], [5.036, 9.892, 16.926], [5.046, 2.725, 16.962], [1.102, 8.04, 16.994], [1.21, 0.981, 17.119], [1.098, 4.582, 17.0], [3.48, 8.183, 18.186], [3.594, 0.964, 18.227], [3.466, 4.451, 18.193], [0.513, 6.307, 19.066], [0.451, 9.816, 19.014], [0.473, 2.788, 19.031], [4.274, 6.306, 20.152], [4.254, 9.867, 20.19], [4.253, 2.728, 20.155], [1.946, 8.111, 20.282], [1.909, 0.965, 20.253], [1.949, 4.5, 20.294], [5.705, 8.102, 21.385], [5.723, 0.991, 21.409], [5.686, 4.489, 21.376], [2.626, 6.306, 22.194], [2.695, 9.846, 22.27], [2.709, 2.762, 22.256], [5.022, 6.292, 23.341], [5.075, 9.923, 23.445], [5.076, 2.69, 23.473], [1.147, 8.072, 23.406], [1.254, 0.982, 23.417], [1.141, 4.534, 23.38], [3.545, 8.068, 24.426], [3.474, 0.98, 24.668], [3.511, 4.528, 24.43]]}}, {"contact_face": "(001)", "contact_strains_percent": [-0.7, -1.5], "area_angstrom2": 65.5, "formula": "C72Au25Ga29Si72", "electron_barrier_eV": 2.36, "hole_barrier_eV": 0.77, "interface_energy_J_per_m2": 1.68, "rough_electron_barrier_at_the_opposite_face_eV": 1.52, "k_mesh": [4, 4, 1], "largest_force_eV_per_angstrom": 0.117, "relaxation_settled": true, "thickest_mixed_layer_angstrom": 0.0, "contact_atoms": 54, "contact_atoms_over_3.6_angstrom_from_the_semiconductors": 38, "structure_from_the_learned_potential": {"lattice_angstrom": [[6.152, 0.0, 0.0], [0.0, 10.655, 0.0], [0.78, -2.784, 38.017]], "species": ["Ga", "Ga", "Ga", "Au", "Au", "Au", "Ga", "Au", "Au", "Au", "Au", "Ga", "Ga", "Ga", "Ga", "Si", "Si", "Si", "Si", "Si", "Si", "Si", "Si", "C", "C", "C", "C", "C", "C", "C", "C", "Si", "Si", "Si", "Si", "Si", "Si", "Si", "Si", "C", "C", "C", "C", "C", "C", "C", "C", "Si", "Si", "Si", "Si", "Si", "Si", "Si", "Si", "C", "C", "C", "C", "C", "C", "C", "C", "Si", "Si", "Si", "Si", "Si", "Si", "Si", "Si", "C", "C", "C", "C", "C", "C", "C", "C", "Si", "Si", "Si", "Si", "Si", "Si", "Si", "Si", "C", "C", "C", "C", "C", "C", "C", "C", "Si", "Si", "Si", "Si", "Si", "Si", "Si", "Si", "C", "C", "C", "C", "C", "C", "C", "C", "Si", "Si", "Si", "Si", "Si", "Si", "Si", "Si", "C", "C", "C", "C", "C", "C", "C", "C", "Si", "Si", "Si", "Si", "Si", "Si", "Si", "Si", "C", "C", "C", "C", "C", "C", "C", "C", "Si", "Si", "Si", "Si", "Si", "Si", "Si", "Si", "C", "C", "C", "C", "C", "C", "C", "C", "Ga", "Ga", "Ga", "Ga", "Ga", "Ga", "Au", "Au", "Au", "Au", "Au", "Au", "Ga", "Ga", "Ga", "Ga", "Ga", "Ga", "Au", "Au", "Au", "Au", "Au", "Au", "Ga", "Ga", "Ga", "Ga", "Ga", "Ga", "Au", "Au", "Au", "Au", "Au", "Au", "Ga", "Ga", "Ga"], "cartesian_positions_angstrom": [[6.003, 9.862, -15.528], [5.733, 6.709, -15.22], [6.13, 3.033, -15.169], [4.121, 1.142, -14.8], [4.006, 4.608, -14.69], [3.862, 8.562, -14.723], [1.52, 0.946, -14.356], [6.136, 5.458, -12.914], [5.986, 10.418, -12.868], [1.38, 2.968, -12.859], [1.722, 8.028, -12.854], [4.229, 2.799, -12.836], [3.213, 10.265, -12.792], [2.646, 5.548, -12.744], [5.146, 7.853, -12.654], [6.138, 10.643, -10.444], [1.543, 2.691, -10.444], [6.145, 5.332, -10.436], [3.087, 10.647, -10.391], [4.595, 2.677, -10.394], [1.555, 7.996, -10.4], [3.074, 5.346, -10.357], [4.641, 7.976, -10.323], [1.535, 0.894, -9.823], [4.615, 0.895, -9.777], [-0.007, 3.556, -9.79], [3.068, 3.563, -9.752], [1.521, 6.226, -9.758], [3.092, 8.873, -9.75], [0.028, 8.887, -9.737], [4.619, 6.202, -9.733], [1.537, 0.892, -7.903], [4.614, 0.892, -7.88], [-0.004, 3.555, -7.885], [3.071, 3.555, -7.866], [1.531, 6.22, -7.867], [0.011, 8.883, -7.858], [3.081, 8.879, -7.857], [4.616, 6.21, -7.852], [0.002, 1.778, -7.27], [3.072, 1.774, -7.266], [1.53, 4.441, -7.256], [1.546, 9.778, -7.254], [4.619, 9.772, -7.253], [4.612, 4.434, -7.247], [3.074, 7.102, -7.247], [-0.002, 7.107, -7.24], [3.075, 7.104, -5.349], [4.615, 9.77, -5.353], [3.074, 1.776, -5.36], [4.614, 4.438, -5.35], [0.0, 7.105, -5.345], [1.541, 9.774, -5.353], [0.002, 1.778, -5.361], [1.535, 4.441, -5.354], [4.613, 6.216, -4.721], [0.002, 8.883, -4.724], [4.614, 0.891, -4.728], [-0.0, 3.551, -4.724], [1.538, 6.216, -4.721], [3.077, 8.881, -4.723], [1.538, 0.891, -4.725], [3.074, 3.551, -4.726], [4.614, 6.215, -2.832], [0.0, 8.879, -2.832], [4.614, 0.888, -2.832], [0.0, 3.552, -2.832], [1.538, 6.215, -2.832], [3.076, 8.879, -2.832], [1.538, 0.888, -2.832], [3.076, 3.552, -2.832], [6.152, 5.327, -2.209], [1.538, 7.991, -2.209], [0.0, 0.0, -2.209], [1.538, 2.664, -2.209], [3.076, 5.327, -2.209], [4.614, 7.991, -2.209], [3.076, 10.655, -2.209], [4.614, 2.664, -2.209], [6.152, 5.327, -0.315], [1.538, 7.991, -0.315], [0.0, 0.0, -0.315], [1.538, 2.664, -0.315], [3.076, 5.327, -0.315], [4.614, 7.991, -0.315], [3.076, 10.655, -0.315], [4.614, 2.664, -0.315], [4.614, 6.215, 0.315], [0.0, 8.879, 0.315], [4.614, 0.888, 0.315], [0.0, 3.552, 0.315], [1.538, 6.215, 0.315], [3.076, 8.879, 0.315], [1.538, 0.888, 0.315], [3.076, 3.552, 0.315], [4.614, 6.215, 2.203], [0.0, 8.879, 2.203], [4.614, 0.888, 2.203], [0.0, 3.552, 2.203], [1.538, 6.215, 2.203], [3.076, 8.879, 2.203], [1.538, 0.888, 2.203], [3.076, 3.552, 2.203], [3.076, 7.103, 2.826], [4.614, 9.767, 2.826], [3.076, 1.776, 2.826], [4.614, 4.44, 2.826], [0.0, 7.103, 2.826], [1.538, 9.767, 2.826], [0.0, 1.776, 2.826], [1.538, 4.44, 2.826], [3.074, 7.105, 4.726], [4.611, 9.768, 4.728], [3.075, 1.774, 4.73], [4.614, 4.439, 4.724], [-0.001, 7.104, 4.726], [1.535, 9.766, 4.726], [-0.001, 1.773, 4.729], [1.538, 4.437, 4.726], [4.611, 6.215, 5.349], [-0.003, 8.881, 5.354], [4.612, 0.887, 5.363], [-0.001, 3.55, 5.351], [1.537, 6.214, 5.348], [3.072, 8.881, 5.354], [1.536, 0.883, 5.359], [3.079, 3.55, 5.351], [3.07, 8.878, 7.251], [0.0, 3.552, 7.248], [4.61, 6.212, 7.246], [6.149, 8.879, 7.254], [3.082, 3.549, 7.249], [1.537, 6.213, 7.246], [1.534, 0.88, 7.26], [4.616, 0.884, 7.267], [4.608, 7.99, 7.855], [1.539, 2.661, 7.845], [-0.001, 5.328, 7.86], [3.073, 5.324, 7.854], [1.533, 7.989, 7.863], [3.074, -0.003, 7.879], [4.622, 2.66, 7.875], [6.15, 10.648, 7.896], [1.55, 2.668, 9.738], [4.604, 7.984, 9.757], [1.53, 7.977, 9.776], [0.004, 5.343, 9.777], [3.069, 10.649, 9.795], [3.067, 5.322, 9.772], [4.622, 2.669, 9.797], [6.148, 10.645, 9.829], [4.607, 6.208, 10.339], [1.532, 0.904, 10.368], [1.54, 6.213, 10.366], [3.068, 8.871, 10.368], [0.022, 3.562, 10.356], [3.079, 3.548, 10.335], [6.139, 8.856, 10.38], [4.609, 0.884, 10.401], [1.677, 1.203, 12.348], [0.368, 3.769, 12.31], [4.421, 6.314, 12.339], [2.992, 8.582, 12.359], [4.383, 1.003, 12.393], [6.085, 8.525, 12.38], [1.785, 6.135, 12.596], [3.142, 3.419, 12.532], [1.437, 9.912, 13.916], [6.044, 1.922, 14.106], [4.517, 9.749, 14.151], [5.673, 5.19, 14.219], [2.453, 6.036, 15.062], [3.789, 3.295, 14.954], [2.58, 8.526, 15.712], [0.493, 10.745, 16.157], [1.204, 3.49, 15.833], [-0.032, 7.249, 15.877], [4.747, 9.158, 16.978], [5.025, 2.129, 16.88], [4.518, 5.267, 16.784], [1.884, 9.389, 18.103], [1.705, 1.811, 17.782], [1.585, 5.396, 17.599], [3.833, 11.078, 18.523], [3.543, 3.602, 18.523], [3.589, 7.184, 18.338], [5.85, 9.009, 19.318], [5.83, 2.06, 19.502], [5.752, 5.384, 19.205], [1.811, 11.25, 20.434], [1.611, 3.679, 20.26], [1.605, 7.111, 19.998], [4.958, 10.77, 20.959], [4.596, 3.82, 21.008], [4.734, 7.221, 20.776], [2.863, 9.072, 21.2], [2.536, 2.27, 22.321], [2.566, 5.454, 21.911]]}, "structure_relaxed_in_r2scan": {"lattice_angstrom": [[6.152, 0.0, 0.0], [0.0, 10.655, 0.0], [0.777, -2.743, 37.937]], "species": ["Ga", "Ga", "Ga", "Au", "Au", "Au", "Ga", "Au", "Au", "Au", "Au", "Ga", "Ga", "Ga", "Ga", "Si", "Si", "Si", "Si", "Si", "Si", "Si", "Si", "C", "C", "C", "C", "C", "C", "C", "C", "Si", "Si", "Si", "Si", "Si", "Si", "Si", "Si", "C", "C", "C", "C", "C", "C", "C", "C", "Si", "Si", "Si", "Si", "Si", "Si", "Si", "Si", "C", "C", "C", "C", "C", "C", "C", "C", "Si", "Si", "Si", "Si", "Si", "Si", "Si", "Si", "C", "C", "C", "C", "C", "C", "C", "C", "Si", "Si", "Si", "Si", "Si", "Si", "Si", "Si", "C", "C", "C", "C", "C", "C", "C", "C", "Si", "Si", "Si", "Si", "Si", "Si", "Si", "Si", "C", "C", "C", "C", "C", "C", "C", "C", "Si", "Si", "Si", "Si", "Si", "Si", "Si", "Si", "C", "C", "C", "C", "C", "C", "C", "C", "Si", "Si", "Si", "Si", "Si", "Si", "Si", "Si", "C", "C", "C", "C", "C", "C", "C", "C", "Si", "Si", "Si", "Si", "Si", "Si", "Si", "Si", "C", "C", "C", "C", "C", "C", "C", "C", "Ga", "Ga", "Ga", "Ga", "Ga", "Ga", "Au", "Au", "Au", "Au", "Au", "Au", "Ga", "Ga", "Ga", "Ga", "Ga", "Ga", "Au", "Au", "Au", "Au", "Au", "Au", "Ga", "Ga", "Ga", "Ga", "Ga", "Ga", "Au", "Au", "Au", "Au", "Au", "Au", "Ga", "Ga", "Ga"], "cartesian_positions_angstrom": [[6.016, 9.924, -15.488], [5.745, 6.616, -15.239], [6.142, 3.013, -15.098], [4.131, 1.139, -14.841], [4.009, 4.579, -14.664], [3.91, 8.479, -14.689], [1.545, 0.94, -14.295], [6.087, 5.376, -12.879], [5.986, 10.44, -12.84], [1.452, 2.968, -12.821], [1.693, 8.054, -12.903], [4.217, 2.756, -12.818], [3.285, 10.27, -12.813], [2.61, 5.561, -12.745], [5.193, 7.848, -12.627], [6.13, 10.647, -10.436], [1.55, 2.693, -10.424], [6.138, 5.331, -10.423], [3.084, 10.648, -10.414], [4.599, 2.674, -10.39], [1.54, 8.002, -10.413], [3.067, 5.356, -10.364], [4.638, 7.977, -10.33], [1.532, 0.895, -9.833], [4.608, 0.896, -9.779], [-0.004, 3.556, -9.788], [3.074, 3.57, -9.755], [1.513, 6.232, -9.768], [3.082, 8.874, -9.77], [0.02, 8.892, -9.742], [4.614, 6.206, -9.733], [1.536, 0.893, -7.906], [4.611, 0.893, -7.884], [-0.004, 3.556, -7.882], [3.074, 3.56, -7.867], [1.524, 6.226, -7.872], [0.009, 8.887, -7.863], [3.076, 8.88, -7.872], [4.613, 6.211, -7.852], [0.001, 1.779, -7.267], [3.07, 1.781, -7.264], [1.532, 4.448, -7.256], [1.544, 9.78, -7.255], [4.615, 9.774, -7.256], [4.613, 4.439, -7.24], [3.07, 7.106, -7.248], [-0.005, 7.112, -7.239], [3.073, 7.106, -5.351], [4.614, 9.771, -5.355], [3.072, 1.778, -5.36], [4.614, 4.439, -5.348], [-0.001, 7.108, -5.347], [1.54, 9.775, -5.355], [0.001, 1.778, -5.361], [1.535, 4.443, -5.355], [4.612, 6.216, -4.723], [0.001, 8.884, -4.726], [4.613, 0.891, -4.73], [0.0, 3.551, -4.725], [1.536, 6.216, -4.722], [3.076, 8.882, -4.726], [1.537, 0.891, -4.726], [3.073, 3.552, -4.726], [4.614, 6.215, -2.832], [0.0, 8.879, -2.832], [4.614, 0.888, -2.832], [0.0, 3.552, -2.832], [1.538, 6.215, -2.832], [3.076, 8.879, -2.832], [1.538, 0.888, -2.832], [3.076, 3.552, -2.832], [6.152, 5.327, -2.209], [1.538, 7.991, -2.209], [0.0, 0.0, -2.209], [1.538, 2.664, -2.209], [3.076, 5.327, -2.209], [4.614, 7.991, -2.209], [3.076, 10.655, -2.209], [4.614, 2.664, -2.209], [6.152, 5.327, -0.315], [1.538, 7.991, -0.315], [0.0, 0.0, -0.315], [1.538, 2.664, -0.315], [3.076, 5.327, -0.315], [4.614, 7.991, -0.315], [3.076, 10.655, -0.315], [4.614, 2.664, -0.315], [4.614, 6.215, 0.315], [0.0, 8.879, 0.315], [4.614, 0.888, 0.315], [0.0, 3.552, 0.315], [1.538, 6.215, 0.315], [3.076, 8.879, 0.315], [1.538, 0.888, 0.315], [3.076, 3.552, 0.315], [4.614, 6.215, 2.203], [0.0, 8.879, 2.203], [4.614, 0.888, 2.203], [0.0, 3.552, 2.203], [1.538, 6.215, 2.203], [3.076, 8.879, 2.203], [1.538, 0.888, 2.203], [3.076, 3.552, 2.203], [3.076, 7.103, 2.826], [4.614, 9.767, 2.826], [3.076, 1.776, 2.826], [4.614, 4.44, 2.826], [0.0, 7.103, 2.826], [1.538, 9.767, 2.826], [0.0, 1.776, 2.826], [1.538, 4.44, 2.826], [3.075, 7.101, 4.726], [4.614, 9.765, 4.728], [3.076, 1.77, 4.73], [4.614, 4.436, 4.724], [-0.0, 7.101, 4.726], [1.537, 9.764, 4.727], [-0.001, 1.771, 4.729], [1.539, 4.435, 4.726], [4.613, 6.211, 5.351], [-0.001, 8.876, 5.356], [4.614, 0.882, 5.363], [-0.001, 3.547, 5.353], [1.538, 6.211, 5.349], [3.076, 8.876, 5.354], [1.536, 0.88, 5.36], [3.078, 3.545, 5.352], [3.075, 8.875, 7.249], [-0.001, 3.547, 7.246], [4.613, 6.209, 7.245], [6.149, 8.874, 7.252], [3.082, 3.542, 7.244], [1.536, 6.209, 7.242], [1.534, 0.874, 7.258], [4.616, 0.877, 7.264], [4.612, 7.983, 7.867], [1.54, 2.657, 7.848], [-0.001, 5.322, 7.863], [3.073, 5.317, 7.852], [1.536, 7.984, 7.858], [3.074, -0.009, 7.882], [4.62, 2.653, 7.878], [6.149, 10.641, 7.9], [1.545, 2.662, 9.738], [4.608, 7.978, 9.769], [1.538, 7.973, 9.757], [0.004, 5.333, 9.774], [3.069, 10.647, 9.792], [3.064, 5.317, 9.756], [4.622, 2.657, 9.793], [6.146, 10.642, 9.829], [4.605, 6.202, 10.352], [1.53, 0.902, 10.37], [1.54, 6.214, 10.353], [3.071, 8.866, 10.371], [0.018, 3.556, 10.359], [3.078, 3.543, 10.341], [6.15, 8.849, 10.393], [4.606, 0.88, 10.411], [1.681, 1.22, 12.325], [0.312, 3.717, 12.305], [4.296, 6.079, 12.318], [2.988, 8.586, 12.342], [4.398, 0.976, 12.399], [6.269, 8.566, 12.37], [1.724, 6.222, 12.579], [3.111, 3.462, 12.542], [1.603, 10.011, 13.987], [6.037, 1.874, 14.119], [4.604, 9.593, 14.046], [5.754, 5.213, 14.186], [2.331, 5.966, 15.064], [3.913, 3.364, 14.944], [2.316, 8.433, 15.842], [0.51, 10.732, 16.21], [1.326, 3.469, 15.676], [-0.246, 7.485, 15.461], [4.591, 9.206, 16.866], [5.056, 2.076, 16.825], [4.617, 5.437, 16.696], [1.836, 9.452, 18.22], [1.726, 1.918, 17.76], [1.669, 5.36, 17.581], [3.842, 11.117, 18.501], [3.643, 3.655, 18.404], [3.569, 7.21, 18.29], [5.744, 8.989, 19.189], [5.863, 2.112, 19.435], [5.782, 5.413, 19.122], [1.813, 11.272, 20.428], [1.67, 3.726, 20.15], [1.637, 7.076, 19.986], [4.973, 10.816, 20.868], [4.589, 3.84, 20.938], [4.756, 7.215, 20.739], [2.897, 9.061, 21.164], [2.53, 2.346, 22.297], [2.574, 5.451, 21.894]]}}], "notes_on_the_results": {"notes": ["the search could add or remove atoms at the chemical potentials given, as if from a reservoir, and the interface energy includes what that gained; had the two crystals been their only source, with pure elements left over, the same cells would give 1.71 J/m², or less if those elements reacted in turn"]}, "run_times": ["structure search with the learned potential PET-MAD, 2 runs (198 to 210 atoms): 1,114 to 1,166 s each on 16 vCPUs (AMD EPYC).", "r²SCAN relaxation in our DFT code, 2 runs (198 to 210 atoms): 275 to 318 s each on 16 vCPUs (AMD EPYC).", "r²SCAN single point in our DFT code (210 atoms): 1,030 s on 16 vCPUs (AMD EPYC).", "r²SCAN single point in our DFT code (198 atoms): 451 s on 16 vCPUs (Intel Xeon)."]}